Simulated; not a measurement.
{"formula": "La2VPt3Si4", "space_group": "P-4m2", "property": "plasma frequency and Fermi velocity", "method": {"name": "r²SCAN", "program": "The DFT code and BoltzTraP2 26.3.1", "known_error": "In our tests on 28 metals, its plasma frequencies missed the measured ones by 13% in the median and were mostly too high, most of all in the magnets Fe and FeSn, at 1.7 and 2.6 times the measured."}, "notes": ["BoltzTraP2 interpolated the bands from 975 irreducible k-points. The sums over the Fermi surface are at 300 K, without spin–orbit coupling. The plasma frequency is Drude's, unscreened. All electrons are taken to have one mean free path λ, which isn't calculated. Correlations that make electrons heavier are left out.", "These are the figures of the magnetic order that is given, and can change much with that order.", "The remaining notes are on the crystal's structure and ground state.", "r²SCAN can give a metal moments that are too large, or that the real one lacks, and can choose the wrong order."], "values": {"plasma_frequency_eV": 1.85, "rms_fermi_velocity_1e5_m_per_s": 3.61, "resistivity_times_mean_free_path_1e-16_ohm_m2": 58.1, "lowest_plasma_frequency_eV": 0.78, "highest_plasma_frequency_eV": 2.19, "resistivity_times_mean_free_path_along_best_axis_1e-16_ohm_m2": 41.8, "resistivity_times_mean_free_path_along_worst_axis_1e-16_ohm_m2": 265}, "structure": {"cell": {"a": 4.258, "c": 10.164}, "sites": [["La", "2g", 0, 0.5, 0.2564], ["V", "1a", 0, 0, 0], ["Pt", "1b", 0.5, 0.5, 0], ["Pt", "2g", 0, 0.5, 0.6179], ["Si", "1c", 0.5, 0.5, 0.5], ["Si", "1d", 0, 0, 0.5], ["Si", "2g", 0, 0.5, 0.8664]], "relaxed_in": "r²SCAN", "starting_structure": "a calculated one from the Alexandria database"}, "ground_state": {"method": "r²SCAN", "program": "dft", "energy_above_hull_meV_per_atom": 16, "magnetic_order": "antiferromagnetic"}, "notes_on_the_results": {"notes": ["The plasma frequency is 2.19 eV in the ab plane and 0.78 along c, with a root mean square of 1.85. On their own k-mesh, these sums have 0.18 states per eV and atom at the Fermi level.", "The resistivity times λ is 41.8 × 10⁻¹⁶ Ω m² in the ab plane and 265 along c, with a harmonic mean of 58.1."]}, "run_times": {"this_property": ["r²SCAN single point with band energies, 11 runs (20 atoms, 243 k-points, spin-polarised): from 50 s (bands at 30 k-points) to 3.9 min (bands at 320 k-points) on 16 vCPUs (AMD EPYC), summing to 26 min.", "BoltzTraP2, band interpolation and Boltzmann transport, 5 runs (20 atoms): from 3 s (16 bands, 30 irreducible k-points) to 12 s (18 bands, 975 irreducible k-points) on 4 vCPUs (AMD EPYC), summing to 28 s.", "Together these used 6.9 vCPU-hours."]}}